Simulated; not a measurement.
{"formula": "Cd3ZnTe4", "space_group": "P-43m", "property": "quasiparticle band gap", "method": {"name": "G₀W₀ from r²SCAN, without phonons or spin–orbit coupling, but for the values that name the coupling", "program": "dft", "known_error": "In our tests on 16 semiconductors with heavy atoms, none an oxide, G₀W₀ from r²SCAN missed the measured band gap by 0.2 eV on average without spin–orbit coupling, and by 0.13 with it."}, "notes": ["For the gap with spin–orbit coupling, each band edge is moved as the coupling moves it in r²SCAN.", "The DFT code gives the quasiparticle levels, and our own scripts extrapolate them in plane waves and k-points and interpolate them onto a denser mesh of k-points."], "structure": {"cell": {"a": 6.406}, "sites": [["Cd", "3c", 0, 0.5, 0.5], ["Zn", "1a", 0, 0, 0], ["Te", "4e", 0.2393, 0.2393, 0.2393]], "relaxed_in": "r²SCAN+rVV10", "starting_structure": "an ordered model of a disordered alloy, made by putting other elements into a structure from the Materials Project or the Crystallography Open Database and relaxing it with the learned potential PET-OMat"}, "values": {"band_gap_eV": 1.89, "gap_type": "direct", "valence_top_at": "Γ", "conduction_bottom_at": "Γ", "least_direct_gap_eV": 1.89, "numerical_error_eV": 0.05, "quasiparticle_weight_at_valence_top": 0.78, "quasiparticle_weight_at_conduction_bottom": 0.8, "gap_between_the_same_states_in_r²SCAN_eV": 1.33, "gap_between_the_same_states_with_bare_exchange_eV": 6.6, "band_gap_with_spin_orbit_eV": 1.63, "least_direct_gap_with_spin_orbit_eV": 1.63}, "ground_state": {"method": "r²SCAN+rVV10", "program": "dft", "energy_above_hull_meV_per_atom": 8, "band_gap_eV": 1.29, "band_gap_with_spin_orbit_eV": 1.03, "magnetic_order": "none"}, "notes_on_the_results": {"notes": ["G₀W₀ starts from r²SCAN without rVV10, whose gap on this structure is 1.33 eV.", "On 125 k-points, with the screening and the empty bands cut off at 100 eV, G₀W₀'s gap is an unconverged 1.86 eV. Extrapolating the mesh, from 54 and 125 points, changes that by +0.01 eV. Extrapolating the basis, by runs with harder PAW files and cutoffs of up to 260 eV on a coarser mesh, and by a remainder that is fitted to higher cutoffs in small cells, changes it by +0.03 eV. The numerical error is about ±0.05 eV, mostly from the basis."]}, "run_times": {"this_property": ["G₀W₀@r²SCAN quasiparticle energies with their ground state, 3 runs (8 atoms): from 29 s (54 k-points, 665 bands, 100 eV screening cutoff) to 60 s (5×5×5 k-mesh, 665 bands, 100 eV screening cutoff) on 16 vCPUs (AMD EPYC), summing to 2.1 min.", "G₀W₀@r²SCAN quasiparticle energies with their ground state, 3 runs (8 atoms, 4 k-points): from 12 s (665 bands, 100 eV screening cutoff) to 36 s (1,337 bands, 165 eV screening cutoff) on 4 vCPUs (AMD EPYC), summing to 67 s.", "r²SCAN+rVV10 single point with band energies (8 atoms, 32 k-points, bands at 15 k-points): 9 s on 4 vCPUs (AMD EPYC).", "r²SCAN single point, 2 runs (8 atoms): 6 s (32 k-points) and 8 s (128 k-points) on 4 vCPUs (AMD EPYC).", "r²SCAN single point with band energies, 2 runs (8 atoms, 32 k-points): 8 s (bands at 19 k-points) and 8 s (bands at 8 k-points) on 4 vCPUs (AMD EPYC).", "r²SCAN+SOC single point with band energies (8 atoms, 32 k-points, with a search for the band edges over many further k-points): 10 s on 16 vCPUs (AMD EPYC).", "Together these used 44 vCPU-minutes."]}}